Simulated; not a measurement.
{"formula": "Ba2BiAlTe5", "space_group": "Cmc2_1", "property": "refractive index and optical absorption", "method": {"name": "r²SCAN with spin–orbit coupling, by independent particles, with the shift that would give HSE06's gap without the coupling, and without excitons, local fields or phonons", "program": "dft", "known_error": "In our tests it missed 15 measured gaps of compounds of Tl, Pb or Bi by 0.4 eV on average, mostly too low, and eight refractive indices were 4% too high."}, "notes": ["Each transition is smeared by 0.1 eV, which limits how well an onset is placed.", "The remaining notes are on the crystal's structure and ground state.", "Without spin–orbit coupling, the gap in r²SCAN+rVV10 of a compound of Pb, Bi or Po can be far wider than the real one, as it is in PbTe and Bi₂Te₃.", "With spin–orbit coupling a gap in r²SCAN+rVV10 is usually too narrow, so it needn't be nearer the real one than the gap without."], "caution": "Some of these results are doubtful; see the notes after them.", "structure": {"cell": {"a": 4.511, "b": 20.167, "c": 14.237}, "sites": [["Ba", "4a", 0, 0.116, 0], ["Ba", "4a", 0, 0.126, 0.3605], ["Bi", "4a", 0, 0.2055, 0.6579], ["Al", "4a", 0, 0.4414, 0.264], ["Te", "4a", 0, 0.0365, 0.6617], ["Te", "4a", 0, 0.2898, 0.0111], ["Te", "4a", 0, 0.3149, 0.3172], ["Te", "4a", 0, 0.3519, 0.679], ["Te", "4a", 0, 0.5042, 0.422]], "relaxed_in": "r²SCAN+rVV10", "starting_structure": "a calculated one from the Alexandria database"}, "values": {"refractive_index_at_long_wavelengths": 3.08, "electronic_permittivity": 9.5, "refractive_index_at_589_nm": 3.56, "refractive_index_at_589_nm_by_polarisation": {"along a": 3.51, "along b": 3.55, "along c": 3.65}, "birefringence_at_long_wavelengths": 0.164, "birefringence_at_589_nm": 0.143, "abbe_number": null, "onset_of_direct_absorption_at_1_per_μm_eV": 1.52, "onset_above_band_gap_eV": 0.16, "onset_of_direct_absorption_at_10_per_μm_eV": 1.81, "direct_absorption_at_589_nm_per_μm": 19, "efficiency_of_an_ideal_solar_cell_0.5_μm_thick_by_direct_absorption_percent": 27.6}, "ground_state": {"method": "r²SCAN+rVV10", "program": "dft", "energy_above_hull_meV_per_atom": 0, "magnetic_order": "none"}, "notes_on_the_results": {"notes": ["Every transition is moved up by 0.30 eV, which without the coupling would make the least direct gap 1.89 eV, as in HSE06. The coupling narrows r²SCAN's least direct gap by 0.41 eV, to 1.18 eV, which the shift makes 1.48 eV. It narrows r²SCAN's band gap by 0.43 eV, and the same change turns the 1.78 eV in HSE06 into 1.35 eV.", "The absorption at 589 nm is rough: near that height above the edge, a sum on this k-mesh without the coupling is up to 30% off the converged absorption. The absorption that is given below without the coupling is the converged one.", "The polarisations' onsets lie close together: their spread, from where one reaches 1 per μm to where all do, is 0.02 eV.", "Up to 8 eV, the mean ε₂, smoothed, has peaks of 8.2 at 2.6 eV and 11 at 4.0 eV.", "Light of 589 nm lies above the direct gap, so the index there is the real part of a complex one, which we haven't tested and which can change fast with the wavelength. The mean index doesn't rise from 656 nm to 486, where it is 3.86 and 3.41, so it has no Abbe number.", "Sunlight (AM1.5G) offers 34.6 mA/cm² above the band gap of 1.35 eV, of which a film 500 nm thick on a mirror, with no reflection at its front, absorbs 28.4. With only the radiative loss of a perfect absorber with that gap, a film's efficiency would be 27.6%.", "Without the coupling, by the same functional and shift, absorption would reach 1 per μm at 2.07 eV, which is 0.29 eV above its band gap of 1.78 eV; at 589 nm the absorption would be 1.6 per μm and the index 3.61; a film's efficiency would be 19.8%."]}, "run_times": {"this_property": ["r²SCAN single point (18 atoms, 20 k-points): 36 s on 4 vCPUs (AMD EPYC).", "r²SCAN single point (18 atoms, 81 k-points): 23 s on 16 vCPUs (AMD EPYC).", "r²SCAN single point with band energies (18 atoms, 20 k-points, bands at 27 k-points): 49 s on 16 vCPUs (AMD EPYC).", "r²SCAN single point with band energies (18 atoms, 20 k-points, bands at 11 k-points): 52 s on 4 vCPUs (AMD EPYC).", "HSE06 single point (18 atoms, 20 k-points): 2.6 min on 32 vCPUs (AMD EPYC).", "r²SCAN+SOC single point with band energies (18 atoms, 20 k-points, with a search for the band edges): 42 min on 16 vCPUs (AMD EPYC).", "r²SCAN+SOC single point with independent-particle optics (18 atoms, 20 k-points, 160-point k-mesh for the optics, 260 empty bands): 28 min on 16 vCPUs (AMD EPYC).", "r²SCAN single point with independent-particle optics (18 atoms, 20 k-points, 160-point k-mesh for the optics, 130 empty bands): 2.7 min on 16 vCPUs (AMD EPYC).", "r²SCAN single point with independent-particle optics (18 atoms, 24 k-points, 130 empty bands): 40 min on 4 vCPUs (AMD EPYC).", "Together these used 24 vCPU-hours."]}}